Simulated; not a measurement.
{"property": "capture of carriers at a defect's level", "host": "wurtzite GaN", "formula": "GaN", "space_group": "P6_3mc", "defect": "an interstitial Mo", "symbol": "Mo_i", "level": "(+4/+3)", "method": "Every value is calculated by DFT, and not measured, in our plane-wave PAW DFT code. Each is under its method's name: the screened hybrid HSE06; DD-r²SCAN, which is r²SCAN with a share of 1/ε∞ = 0.184 of unscreened exact exchange; the middle-range hybrid HISS; or plain r²SCAN, whose gap is too narrow. The cell has 156 sites, on r²SCAN's lattice, with one mean-value k-point and smooth cutoffs centred on 480 eV (HSE06 and HISS) and 510 eV (DD-r²SCAN and r²SCAN). Each charge's start came from a search of many sites, shapes and spins in r²SCAN and HSE06. HSE06 relaxed those starts. To find two states that a downhill path joins, one charge's structure is then given the other charge and relaxed. Each method relaxed both states at those spins, and followed each along the line through the minima, with closed shells kept unpolarised. Lower electronic states were searched for at both minima's structures, and not at the other points. The points take a looser SCF tolerance than the default, which moved a test's energy by under 0.2 meV. Where the carrier leaves its orbital on the defect, the difference of the two curves is extended as a straight line. Levels have Kumagai and Oba's correction (Phys. Rev. B 89, 195205), and count from that method's own band edges. The ions beyond the cell are added, as a second vibration that a point charge displaces, to the relaxation energies, Huang–Rhys factors, light, barriers and cross-sections. Cross-sections follow Alkauskas, Yan and Van de Walle (Phys. Rev. B 90, 075202), on each method's anharmonic curves. All take HSE06's electron–phonon coupling with the bands within 26 meV of the edge, uncorrected for the cell's charge, and a point charge's Sommerfeld factor at HSE06's harmonic mean mass. That analysis is by our own code. There is no spin–orbit coupling, dispersion term, vibrational entropy or narrowing of the gap by vibrations.", "lab_check": {"result": "This kind missed most of the marks that were set before it was compared with measurements. Only its levels passed. The figures are HSE06's, mostly for Si, Ge and GaN, and no gate oxide or silicon nitride was checked.", "levels": "Passed in HSE06 and DD-r²SCAN, and missed in the other two. 55 of 57 were found, and missed by 0.13 eV on average (10% of the gap), and by up to 0.67. DD-r²SCAN's missed by 0.13, HISS's by 0.18 and r²SCAN's by 0.28. Differences within a host missed by 0.14 eV, which is 90% of their mean size, though those over 0.2 eV had the right sign in 93% of pairs. The only three in oxides (Ga₂O₃ and ZnO) were all about 0.4 eV too shallow (34 to 71% of their depth). HSE06's gaps of GaN and AlN are 8% too narrow, and the other hybrids' 5 to 16% too wide. Oxides' gaps may be further off.", "relaxation_energies": "Missed. 20 were too large by 0.17 eV on average (53% of the measured mean), as an offset and not a factor, and the other hybrids' were larger still. In GaN about 0.07 eV of that comes from how the measured ones are defined. Changes within a host were good to 28%, and those over 0.1 eV had the right sign in 96% of pairs. Ten phonon energies were 37% too low, largely as they leave out the ions beyond the cell.", "light": "Missed. All 16 energies were too low, by 0.45 eV on average (17%; DD-r²SCAN's missed by 12% and HISS's by 11%) and by up to 1.3 in ZnO, though changes over 0.2 eV within a host all had the right sign. Ten widths in GaN were within 11% on average, but their order was unreliable.", "cross_sections": "Missed badly. 30 of 44 got a value. The 16 that release under three times their relaxation energy were off by a median factor of 10, and by up to 10⁵. The other 14 were off by a median factor of about 6,000, and by up to 10¹⁰ or more, nearly all too low, as were all 7 at attractive centres.", "barriers": "Missed. The cross-sections' own had a value for only 11, which missed by 0.02 eV on average, or as much as their size. Of the 16 classical barriers on the curves, 8 were under 0.1 eV, and the rest were 0.12 to 2.3 eV. So a high barrier or a small cross-section here doesn't show that the real capture is slow."}, "known_error": "A random sample, of 69 levels of 25 defects, was repeated in HSE06 in a cell about twice as large, at one k-point. In gaps over 2 eV the levels moved by 0.3% of the gap on average, the relaxation energies by 1.5% of their mean and the barriers by 5% of theirs. In narrower gaps those were 1.3%, 7% and 27%, the last mostly in a few cases. Cross-sections typically moved under twofold, but at worst by over 10⁵ (in Ge). By the later, fuller set of those repeats, about one in nine distances between the minima, and one in seven Huang–Rhys factors, moved by 10% or more. Searching 26 crossings in all coordinates changed their barriers by about 20% of their mean, and lowered 5 by over 0.1 eV. In a small cell, VASP's HSE06 repeated 172 sums of the two relaxation energies to 0.3% of their mean in the wider gaps, and to 0.5% in the narrower. In one more it ended in another electronic state, and was 55% higher. A barrier that rests on an extended curve is rough. Searching 47 defects again, with three times the random moves, found a state that was over 0.1 eV lower at 5 of their 154 stable charges (3%), all in oxides.", "definitions": "Q is the mass-weighted distance along the straight line from the higher charge's minimum (x = 0) to the lower's (x = 1). A charge's relaxation energy is its energy at the other's structure above its own minimum. Its phonon energy is from the cell's curvature along Q about that minimum, and its Huang–Rhys factor counts the phonons in its relaxation. A barrier on the curves is the least classical energy at which the two states meet, with the carrier at its band's edge. Tunnelling or a crossing off the line can make a real activation energy far lower, and a repulsive centre's field adds to it. Marcus's is (released − λ)²/4λ, for the mean relaxation energy λ, where the two are within twofold. A capture is inverted if it releases more than the final charge's relaxation energy. Light's energies are vertical ones, between the level and that band's edge. They're given where they lie in the gap and both charges keep the carrier on the defect, and don't show that it glows. A width is at half height, for a Gaussian. It takes one vibration along the line for all those in the cell, and so is narrower than they would give wherever soft and stiff ones both take part. A cross-section is for direct capture by many phonons alone, into one final structure, and is the coefficient over √(3kT/m), with the density-of-states mass. It leaves out capture through excited or hydrogen-like states, other vibrations, Auger capture and light, so a real one can be far larger. The carrier is taken to be in its band, though many oxides trap holes by themselves. A host's atom between the sites, with an empty site beside it, has sometimes just swung aside by about 1 Å, with its bonds whole. A small v is a vacancy.", "notes_with_values_in_HSE06_unless_they_name_another_method": ["Some of these results are doubtful; see the notes after them."], "band_gap_eV": {"HSE06": 3.21, "DD-r²SCAN": 3.69, "HISS": 4.06, "r²SCAN": 2.36}, "level_above_valence_band_eV": {"HSE06": 0.36, "DD-r²SCAN": 0.48, "HISS": 0.51, "r²SCAN": -0.08}, "distance_between_the_minima_u½Å": {"HSE06": 2.52, "DD-r²SCAN": 2.47, "HISS": 2.49, "r²SCAN": 2.47}, "longest_move_of_an_atom_Å": {"HSE06": 0.15, "DD-r²SCAN": 0.15, "HISS": 0.15, "r²SCAN": 0.15}, "part_of_each_relaxation_energy_from_ions_beyond_the_cell_eV": 0.14, "states": [{"charge": 4, "net_spin_μB": 2, "structure_in_HSE06": "One Mo lies between the sites, with 6 N at 1.88 to 2.62 Å and 5 Ga at 2.51 to 2.68 Å. Of the host's other atoms, these have drawn together: Ga–Ga from 3.18 to 2.58 Å and N–Ga from 3.23 to 2.11 Å. Of the host's other atoms, these have drawn apart: N–Ga from 1.95 to 3.06 Å.", "relaxation_energy_eV": {"HSE06": 0.74, "DD-r²SCAN": 0.75, "HISS": 0.84, "r²SCAN": 0.65}, "phonon_energy_meV": {"HSE06": 30, "DD-r²SCAN": 31, "HISS": 32, "r²SCAN": 28}, "Huang_Rhys_factor": {"HSE06": 21.0, "DD-r²SCAN": 21.0, "HISS": 23.0, "r²SCAN": 19.0}}, {"charge": 3, "net_spin_μB": 3, "structure_in_HSE06": "One Mo lies between the sites, with 6 N at 2.04 to 2.45 Å and 5 Ga at 2.43 to 2.69 Å. Of the host's other atoms, these have drawn together: Ga–Ga from 3.18 to 2.62 Å and N–Ga from 3.23 to 2.22 Å. Of the host's other atoms, these have drawn apart: N–Ga from 1.95 to 2.98 Å.", "relaxation_energy_eV": {"HSE06": 0.88, "DD-r²SCAN": 0.9, "HISS": 0.98, "r²SCAN": 0.79}, "phonon_energy_meV": {"HSE06": 31, "DD-r²SCAN": 32, "HISS": 33, "r²SCAN": 30}, "Huang_Rhys_factor": {"HSE06": 25.0, "DD-r²SCAN": 25.0, "HISS": 27.0, "r²SCAN": 23.0}}], "electron_capture": {"reaction": "Mo_i(+4) + e⁻ → Mo_i(+3)", "centre": "attractive", "energy_released_eV": {"HSE06": 2.85, "DD-r²SCAN": 3.21, "HISS": 3.54, "r²SCAN": 2.44}, "barrier_rests_on_an_extended_curve_in": "HSE06, DD-r²SCAN and r²SCAN", "Marcus's_barrier_eV": {"HSE06": 1.29, "DD-r²SCAN": 1.72, "HISS": 1.91, "r²SCAN": 1.03}, "emitted_light_eV": {"HSE06": 1.98, "DD-r²SCAN": 2.31, "HISS": 2.56, "r²SCAN": 1.65}, "its_width_at_0_K_eV": {"HSE06": 0.46, "DD-r²SCAN": 0.47, "HISS": 0.49, "r²SCAN": 0.43}, "doubts_on_the_cross_section": "In HSE06 the capture releases over three times its relaxation energy, where one vibration gives far too little, and other routes usually take over. An attractive centre often captures much faster through its hydrogen-like states.", "direct_multiphonon_cross_section_at_300_K_cm²": {"HSE06": 2.2e-24, "DD-r²SCAN": "under 1e-24", "HISS": "under 1e-24", "r²SCAN": 3.9e-22}, "in_HSE06": {"coupling_eV_per_u½Å": 0.01, "coupling_taken_at": "Mo_i(+3)", "Sommerfeld_factor_at_300_K": 29.0, "coefficient_at_300_K_cm³_per_s": 5.7e-17, "cross_section_cm²": {"150 K": "under 1e-24", "450 K": 6.6e-23}, "its_activation_energy_near_300_K_eV": 0.19}}, "hole_capture": {"reaction": "Mo_i(+3) + h⁺ → Mo_i(+4)", "centre": "repulsive", "energy_released_eV": {"HSE06": 0.36, "DD-r²SCAN": 0.48, "HISS": 0.51, "r²SCAN": -0.08}, "barrier_rests_on_an_extended_curve_in": "HISS", "barrier_on_the_curves_eV": {"HSE06": 0.06, "DD-r²SCAN": 0.03, "HISS": 0.04}, "Marcus's_barrier_eV": {"HSE06": 0.06, "DD-r²SCAN": 0.04, "HISS": 0.04, "r²SCAN": 0.22}, "absorbed_light_that_frees_the_carrier_eV": {"HSE06": 1.24, "DD-r²SCAN": 1.38, "HISS": 1.5, "r²SCAN": 0.71}, "doubts_on_the_cross_section": "A point charge overstates the repulsion of so heavy or weakly screened a carrier.", "direct_multiphonon_cross_section_at_300_K_cm²": {"HSE06": 1.2e-22, "DD-r²SCAN": 3.4e-22, "HISS": 2.5e-22, "r²SCAN": "under 1e-24"}, "its_range_among_the_hybrids_in_decades": 0.5, "in_HSE06": {"coupling_eV_per_u½Å": 0.0064, "coupling_taken_at": "Mo_i(+4)", "Sommerfeld_factor_at_300_K": 1.5e-06, "coefficient_at_300_K_cm³_per_s": 1.2e-15, "cross_section_cm²": {"150 K": 1.1e-24, "450 K": 1.1e-21}, "its_activation_energy_near_300_K_eV": 0.16}}, "agreement_between_methods": {"the_level_lies": {"in the gap's lower half": "HSE06, DD-r²SCAN and HISS", "outside the gap": "r²SCAN"}, "the_lower_barrier_on_the_curves_is": {"the hole's": "HSE06, DD-r²SCAN, HISS and r²SCAN"}, "the_electron's_capture_is": {"inverted": "HSE06, DD-r²SCAN, HISS and r²SCAN"}, "the_hole's_capture_is": {"not inverted": "HSE06, DD-r²SCAN, HISS and r²SCAN"}, "range_of_λ_among_the_hybrids_as_percent_of_its_mean": 12}, "atoms_in_HSE06": {"orbital_that_takes_the_carrier": "By Löwdin's projections at x = 0.5 and one k-point, which can make like atoms differ, it has 58% on Mo1 (mostly d), 16% on N1 (mostly p) and 6% on N2 (mostly p), and 1% on the half of the atoms that is furthest from the defect.", "bonds_and_near_distances_that_change_most_Å_from_+4_to_+3": ["N6–Mo1 2.625 → 2.449", "N1–Mo1 1.876 → 2.038", "Ga4–N1 2.114 → 1.974", "N2–Ga5 2.145 → 2.032", "N7–Ga3 2.112 → 2.216", "N2–Mo1 2.100 → 2.189"], "columns": "atom | place at x = 0, in Å from the defect's middle | move to x = 1, in Å | moments at x = 0 and 1, in μB | Bader charges likewise", "nearest_atoms": ["Mo1 | 0.00 0.00 0.00 | -0.09 0.07 -0.10 | 1.38 2.02 | 1.73 1.48", "N1 | 1.29 -0.67 1.18 | -0.03 -0.05 0.02 | 0.09 0.17 | -1.46 -1.61", "N2 | -1.75 -0.70 0.93 | -0.07 -0.05 0.06 | 0.05 0.10 | -1.63 -1.67", "N3 | 1.21 1.05 -1.48 | 0.07 0.06 -0.06 | 0.04 0.08 | -1.65 -1.66", "N4 | -0.23 1.94 1.00 | -0.01 0.02 -0.01 | 0.08 0.10 | -1.66 -1.67", "N5 | -0.30 -1.64 -1.52 | -0.01 0.00 -0.02 | 0.07 0.08 | -1.66 -1.66", "Ga1 | -0.37 2.27 -1.02 | 0.04 0.03 -0.03 | 0.03 0.05 | 1.65 1.63", "Ga2 | -2.10 -0.82 -1.13 | -0.04 -0.03 0.07 | 0.03 0.05 | 1.65 1.63", "Ga3 | 1.48 -0.88 -1.86 | 0.02 0.03 0.10 | 0.04 0.06 | 1.63 1.61", "N6 | -1.85 1.08 -1.52 | 0.02 -0.01 0.01 | 0.00 0.02 | -1.67 -1.66", "Ga4 | -0.33 -1.85 1.84 | 0.06 0.06 -0.01 | 0.02 0.04 | 1.64 1.66", "Ga5 | -3.50 -1.69 1.67 | 0.02 0.00 0.01 | 0.00 0.01 | 1.69 1.70"]}, "curves_in_HSE06": {"columns": "x | Q in u½Å | the cell's energy in eV above its own minimum, of Mo_i(+4) | of Mo_i(+3). Brackets mark a point that the curve leaves out, as one charge's electrons are changing their state there or before it, and a dash one that wasn't obtained.", "points": ["-1.76 | -4.44 | 2.615 | –", "-1.33 | -3.35 | 1.420 | (3.751)", "-0.90 | -2.27 | 0.620 | 2.714", "-0.46 | -1.17 | 0.155 | 1.591", "0.00 | 0.00 | 0.000 | 0.733", "0.25 | 0.63 | 0.041 | 0.410", "0.50 | 1.26 | 0.161 | 0.181", "0.75 | 1.89 | 0.350 | 0.045", "1.00 | 2.52 | 0.595 | 0.000", "1.44 | 3.63 | (1.090) | 0.139", "1.92 | 4.83 | – | 0.603", "2.39 | 6.03 | – | 1.410", "2.88 | 7.25 | – | 2.620"]}, "host_crystal": {"primitive_cell_Å": ["3.1839 0.0000 0.0000", "-1.5920 2.7574 0.0000", "0.0000 0.0000 5.1846"], "supercell_matrix": [[3, -1, 1], [-2, -3, 2], [1, -2, -2]], "nearest_image_Å": 12.6, "means_over_directions_in_r²SCAN": {"optical_permittivity": 5.43, "static_permittivity": 9.95, "mean_longitudinal_optical_phonon_meV": 91}, "masses_of_one_band_and_valley_in_HSE06": {"electron": {"density_of_states": 0.2, "harmonic_mean": 0.2}, "hole": {"density_of_states": 1.4, "harmonic_mean": 0.51}}}, "notes_on_the_results": {"notes_with_values_in_HSE06_unless_they_name_another_method": ["This Mo_i(+4) lies 0.29 eV above the lowest that was found at that charge, which has a net spin of 0 μB against this one's 2. The level between the two charges' lowest states is at 0.65 eV from the valence band's edge.", "One carrier changes the net spin by only 1 μB, so no single capture joins the two charges' lowest states.", "In HISS the charge correction of Mo_i(+4) is large or fits poorly, so the level is less sure.", "In HISS the carrier changes its orbital on the defect between the minima. The curves keep to one orbital, so barriers beyond that change are less sure.", "In r²SCAN the level lies outside the gap, so one of the two charges would give up its carrier to a band."]}, "run_times": ["HSE06 relaxation and search for lower electronic states in our DFT code, 4 runs (157 atoms): 22 to 67 s each on one H100.", "HSE06 in our DFT code: both charges' relaxations, the points of both curves, and the searches for lower electronic states (157 atoms): 248 s on one H100.", "HSE06 relaxation of the perfect supercell, and band edges in the primitive cell, in our DFT code (156 atoms): 19 s on one H200.", "HSE06 electron–phonon couplings with the band edges in our DFT code (157 atoms): 171 s on one H100.", "DD-r²SCAN in our DFT code: both charges' relaxations, the points of both curves, and the searches for lower electronic states (157 atoms): 289 s on one H100.", "DD-r²SCAN relaxation of the perfect supercell, and band edges in the primitive cell, in our DFT code (156 atoms): 17 s on one H200.", "HISS in our DFT code: both charges' relaxations, the points of both curves, and the searches for lower electronic states (157 atoms): 330 s on one H100.", "HISS relaxation of the perfect supercell, and band edges in the primitive cell, in our DFT code (156 atoms): 28 s on one H200.", "r²SCAN in our DFT code: both charges' relaxations, the points of both curves, and the searches for lower electronic states (157 atoms): 652 s on 32 vCPUs (AMD EPYC).", "r²SCAN relaxation of the perfect supercell, and band edges in the primitive cell, in our DFT code (156 atoms): 12 s on one H200."]}